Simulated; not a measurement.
{"formula": "CaTeF6", "space_group": "Fm-3m", "property": "lattice thermal conductivity", "of": {"temperature_K": 300}, "method": {"name": "harmonic phonons by finite displacements in r²SCAN", "program": "Our DFT code for the forces and phonopy 4.13 for the interpolation, with our own scripts for the force constants and sums", "known_error": "In our tests of r²SCAN, 11 of 136 crystals with a measured structure had an imaginary mode, and in 7 crystals whose lowest mode was at 20i to 73i cm⁻¹, VASP's lay within 9 cm⁻¹ of it."}, "notes": ["The values leave out spin–orbit coupling.", "The remaining notes are on the crystal's structure and ground state.", "The gap of a halide in r²SCAN is typically 25 to 35% too narrow, by our tests.", "With spin–orbit coupling a gap in r²SCAN is usually too narrow, so it needn't be nearer the real one than the gap without."], "values": {"conductivity_W_per_m_K": null}, "structure": {"cell": {"a": 8.66}, "sites": [["Ca", "4a", 0, 0, 0], ["Te", "4b", 0.5, 0.5, 0.5], ["F", "24e", 0.2602, 0, 0]], "relaxed_in": "r²SCAN", "starting_structure": "a calculated one, made by putting other elements into a structure from the Materials Project or the Crystallography Open Database and relaxing it with the learned potential PET-OMat"}, "ground_state": {"method": "r²SCAN", "program": "our DFT code", "energy_above_hull_meV_per_atom": 105, "magnetic_order": "none"}, "notes_on_the_results": {"notes": ["No conductivity was calculated, since the Boltzmann equation needs every phonon to be real.", "There are imaginary modes at 8 of the 8 wavevectors that were calculated. The lowest calculated mode is 102i cm⁻¹ at X. It has 93% of its kinetic energy on F, and moves the atoms mostly along the wavevector. F moves furthest. So the crystal would distort at 0 K, unless zero-point motion prevents it. Heat can make such a structure stable, which harmonic phonons can't show."]}, "run_times": {"this_property": ["Our DFT code, r²SCAN single point, 12 runs: from 6 s (8 atoms, 4×4×4 k-mesh) to 23 s (16 atoms, 32 k-points) on 4 vCPUs (AMD EPYC), summing to 3.3 min.", "Our DFT code, r²SCAN single point, 20 runs (32 atoms, 16 k-points): 12 to 15 s each on 16 vCPUs (AMD EPYC), summing to 4.4 min.", "Our DFT code, r²SCAN DFPT permittivity and Born charges with their ground state (8 atoms, 4×4×4 k-mesh, further k-points of its own for the field's response): 17 s on 4 vCPUs (AMD EPYC).", "phonopy, phonon spectrum and thermal properties from given force constants (8 atoms): 3 s on 4 vCPUs (AMD EPYC).", "phonopy, phonon density of states from given force constants (8 atoms): 4 s on 4 vCPUs (AMD EPYC).", "Together these used 85 vCPU-minutes."]}}